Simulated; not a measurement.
{"formula": "RbKZn2Br6", "space_group": "C2/c", "property": "relaxed structure and formation energy", "method": {"name": "r²SCAN+rVV10", "program": "dft"}, "notes": ["A learned potential took the relaxation's first steps, and DFT finished it. No distortion of lower symmetry was looked for, except any that an order of spins or orbitals brings, so the crystal may be unstable against one.", "The hull is built from a list of measured and predicted phases of these elements, in the same method. Most of those were relaxed by a learned potential and then loosely by DFT, which in a few left the potential's cell as it was.", "A label such as Br1 counts that element's sites, in the structure's order.", "The formation energy is relative to bcc Rb, bcc K, hcp Zn and solid Br₂.", "Our list of phases has no other structure of this formula, so none was compared.", "The gap of a halide in r²SCAN+rVV10 is typically 25 to 35% too narrow, by our tests."], "caution": "Some of these results are doubtful; see the notes after them.", "values": {"formation_energy_eV_per_atom": -1.383, "energy_above_hull_meV_per_atom": 50, "cohesive_energy_eV_per_atom": 2.78, "band_gap_eV": 4.2, "gap_is_direct": false, "least_direct_gap_eV": 4.23, "density_g_per_cm3": 3.44, "volume_Å3_per_atom": 35.48, "magnetic_order": "none", "dimensions_of_bonding": 3, "is_polar": false, "nearest_neighbours_Å": {"Zn–Br": 2.34, "K–Br": 3.26, "Rb–Br": 3.5}, "neighbours": {"Rb": "8 Br at 3.50 to 3.74 Å", "K": "8 Br (6 at 3.26 to 3.46 and 2 at 3.94 Å) and 4 Zn (2 at 3.82 and 2 at 3.92 Å) [2 more Br at 4.71 Å]", "Zn": "4 Br at 2.34 to 2.51 Å [ZnBr₄ tetrahedron, angles 101 to 125°]", "Br1": "1 Zn at 2.36 Å, 2 K at 3.26 and 3.34 Å and 1 Rb at 3.74 Å", "Br2": "1 Zn at 2.34 Å, 2 Rb at 3.50 and 3.64 Å and 1 K at 3.94 Å", "Br3": "2 Zn at 2.47 and 2.51 Å (78° apart), 1 K at 3.46 Å and 1 Rb at 3.51 Å"}, "shortest_distances_of_other_pairs_Å": {"Zn–Zn": 3.13}, "lowest_mixture_of_other_formulas": [{"formula": "K2ZnBr4", "space_group": "P2_1", "share_of_atoms": 0.35, "formation_energy_eV_per_atom": -1.598, "structure_is_from": "the Materials Project"}, {"formula": "Rb2ZnBr4", "space_group": "P2_1/m", "share_of_atoms": 0.35, "formation_energy_eV_per_atom": -1.627, "structure_is_by_analogy": true}, {"formula": "ZnBr2", "space_group": "I4_1/acd", "share_of_atoms": 0.3, "formation_energy_eV_per_atom": -1.011, "structure_is_from": "the Materials Project"}], "energy_above_that_mixture_meV_per_atom": 50}, "structure": {"cell": {"a": 11.375, "b": 12.679, "c": 9.896, "beta": 96.02}, "sites": [["Rb", "4e", 0, 0.0958, 0.25], ["K", "4e", 0, 0.5692, 0.25], ["Zn", "8f", 0.1895, 0.3594, 0.4672], ["Br", "8f", 0.0185, 0.3511, 0.0648], ["Br", "8f", 0.1996, -0.0154, 0.5243], ["Br", "8f", 0.2319, 0.2667, 0.6915]], "relaxed_in": "r²SCAN+rVV10", "before_relaxation": {"source": "a calculated one from the Alexandria database", "space_group": "C2/c", "cell": {"a": 10.669, "b": 15.326, "c": 10.624, "beta": 104.64}, "sites": [["Rb", "4e", 0, 0.0725, 0.25], ["K", "4e", 0, 0.5921, 0.25], ["Zn", "8f", 0.1644, 0.3564, 0.3298], ["Br", "8f", 0.0378, 0.3782, 0.0933], ["Br", "8f", 0.2064, 0.0183, 0.5883], ["Br", "8f", 0.242, 0.284, 0.6764]]}}, "notes_on_the_results": {"notes": ["The crystal's relaxation moved far from the starting structure.", "Through its 4 Br, Zn shares an edge with 1 Zn. That count leaves out Rb and K.", "No moments survive from a start with parallel spins.", "The band gap is indirect, from the zone-boundary point k = (0, 1, 0) to Γ. The least direct gap lies at Γ. Here k is in the reciprocal axes of the conventional cell."], "on_the_method": {"known_error": "On compounds with a large volume per atom in our tests, it missed measured formation enthalpies by 0.06 eV per atom and volumes by 1.7% on average. Its competing phases and elements may have used any of our builds. Put on one zero, their energies agreed within 0.13 meV per atom in nine of ten, but about one magnetic run in fifty ended in another state."}}, "run_times": {"relaxation_and_ground_state": ["The learned potential PET-MAD, first guess at the structure, which DFT may not use (20 atoms): 13 s on 4 vCPUs (AMD EPYC).", "r²SCAN+rVV10 single point (20 atoms, 16 k-points, spin-polarised): 23 s on 16 vCPUs (Intel Xeon).", "r²SCAN+rVV10 relaxation, 3 runs (20 atoms): from 5 s (18 k-points, 2 steps) to 48 s (16 k-points, 16 steps) on 16 vCPUs, summing to 73 s.", "r²SCAN+rVV10 single point with band energies, 2 runs (20 atoms, 18 k-points): 5 s (bands at 19 k-points) and 27 s (bands at 60 k-points) on 16 vCPUs.", "Together these used 35 vCPU-minutes."]}}